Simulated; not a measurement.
{"formula": "Ca3Zn4Ge2", "space_group": "C2/m", "property": "Bader charges", "method": {"name": "r²SCAN, with Bader's analysis of the density", "program": "our DFT code", "known_error": "In our tests on over 100 crystals, our DFT code's and VASP's mean charges of an element differed by 0.01 e in the median, and by about 0.3 e at most, in perchlorates, where our DFT code's match a calculation with all the electrons."}, "notes": ["Sites are numbered by element in the order of the structure's list, and are given only where an element's atoms differ by 0.05 e or more.", "A Bader charge is not an oxidation state: in a salt it's usually smaller, and in an alloy it also counts how the atoms share the space.", "Our own script averages the atoms' charges, and gives any maximum of the density on a bond between two like atoms of a non-metal or metalloid to those atoms.", "Electrons between the atoms, as in an electride, count as an atom's unless the density has a maximum there."], "structure": {"cell": {"a": 10.932, "b": 4.295, "c": 8.538, "beta": 106.7}, "sites": [["Ca", "2a", 0, 0, 0], ["Ca", "4i", 0.3293, 0, 0.3394], ["Zn", "4i", 0.0482, 0, 0.3847], ["Zn", "4i", 0.2778, 0, 0.9428], ["Ge", "4i", 0.3929, 0, 0.7279]], "relaxed_in": "r²SCAN", "starting_structure": "a calculated one from the Alexandria database"}, "values": {"mean_charges_e": {"Ca": 1.39, "Zn": -0.4, "Ge": -1.29}, "charges_of_unlike_sites_e": {"Zn1": -0.35, "Zn2": -0.45}, "mean_basin_volumes_Å3": {"Ca": 14.3, "Zn": 22.1, "Ge": 30.3}}, "ground_state": {"method": "r²SCAN", "program": "our DFT code", "energy_above_hull_meV_per_atom": 20, "magnetic_order": "none"}, "run_times": {"this_property": ["Our DFT code, r²SCAN single point with Bader charges (9 atoms, 480 k-points): 12 s on 16 vCPUs (AMD EPYC)."]}}